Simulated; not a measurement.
{"material": "In(101) on ScB₂(10−11) (aluminium diboride structure)", "family": "metal films on borides", "design": {"metal": "In(101)", "substrate": "ScB2(10-11)"}, "interface": "In(101) on ScB₂(10−11) (aluminium diboride structure)", "metal_structure": "body-centred tetragonal", "model": "A clean film on a clean face, at 0 K. It is strained to a common cell with at least six of its atoms to a layer, and never to a smaller one or a multiple of that, even where the two lattices match, so it usually meets the face at many different sites. The work of adhesion is the work to part them, or twice the metal's surface energy if that is less. The contact angle follows from it by the Young–Dupré equation.", "method": "r²SCAN+rVV10 with PAW at 450 eV, in the DFT code. The learned potential PET-MAD searched for the face's reconstruction and the film's placing, and DFT relaxed the lowest that it found, with the ceramic's lower half held and the film's outer layers rigid. There is no dipole correction. Each material's crystal and surface energy, and an insulator's band edges, were calculated once beforehand, and aren't among this design's timed runs.", "check_against_measurements": {"summary": "The work of adhesion was compared with published wetting, mostly read at second hand (Samsonov 1973, Passerone 2006 and 2007, and others). Nearly all is of liquid drops, whose works were divided by 0.78, the median ratio of the liquids' measured tensions to the calculated surface energies. On 18 pairs, changes were 1.21 J/m² off, against 1.36 for predicting none. All 18 were calculated to wet fully, though 13 were measured at over 90°, perhaps on oxidised faces. Each value is then twice the metal's surface energy, whatever the substrate. With one disputed pair, Cu on TiB₂, the method is no better than predicting no change. The height is unchecked. Those pairs are all on TiB₂, ZrB₂ and HfB₂, so the other borides are unchecked, as are films of Sb, Bi and compounds.", "properties": {"work of adhesion": {"bar": "missed, with an error in a change of 1.21 J/m² where at most 0.45 was allowed, and 55% of signs right where 80% were needed", "least_change_taken_as_resolved": "1.3 J/m²"}}}, "work_of_adhesion_J_per_m2": 1.03, "work_to_part_J_per_m2": 1.79, "work_to_part_before_sides_relax_J_per_m2": 2.03, "work_to_part_by_PET_MAD_J_per_m2": 1.63, "given_back_as_sides_relax_J_per_m2": {"film": 0.18, "ceramic": 0.06}, "contact_angle_degrees": 0, "metal_surface_energy_J_per_m2": 0.52, "ceramic_surface_energy_mean_of_both_faces_J_per_m2": 2.68, "first_layer_above_highest_ceramic_atom_angstrom": 2.26, "first_layer_to_nearest_ceramic_atom": {"In–B": {"least_angstrom": 2.35, "mean_angstrom": 2.73, "film_atoms": 9, "film_atoms_near_the_least": 5, "near_means_within_angstrom": 0.35}, "In–Sc": {"least_angstrom": 3.02, "mean_angstrom": 3.12, "film_atoms": 9, "film_atoms_near_the_least": 9, "near_means_within_angstrom": 0.35}}, "in_the_top_angstrom_of_a_cell_of_the_bare_face": "2 B and 1 Sc", "area_angstrom2": 83.7, "film_principal_strains": [0.0061, -0.0263], "angle_as_laid_between_film_shortest_in_plane_bond_and_face_shortest_repeat_degrees": 70.6, "k_mesh": [3, 3, 1], "crystals": ["ScB₂ is indexed in P6/mmm, with a = 3.139 Å, c = 3.518 Å, as DFT relaxed it. It started from the Crystallography Open Database's entry 1510831, which PET-MAD relaxed first."], "structure_relaxed_by_PET_MAD": {"cell_angstrom": [[-6.805, 5.921, 0.0], [-7.34, -5.921, 0.0], [0.0, 0.0, 28.613]], "elements": ["B", "B", "B", "B", "B", "B", "Sc", "Sc", "Sc", "Sc", "Sc", "Sc", "B", "B", "B", "B", "B", "B", "B", "B", "B", "B", "B", "B", "Sc", "Sc", "Sc", "Sc", "Sc", "Sc", "B", "B", "B", "B", "B", "B", "B", "B", "B", "B", "B", "B", "Sc", "Sc", "Sc", "Sc", "Sc", "Sc", "B", "B", "B", "B", "B", "B", "B", "B", "B", "B", "B", "B", "Sc", "Sc", "Sc", "Sc", "Sc", "Sc", "B", "B", "B", "B", "B", "B", "In", "In", "In", "In", "In", "In", "In", "In", "In", "In", "In", "In", "In", "In", "In", "In", "In", "In", "In", "In", "In", "In", "In", "In", "In", "In", "In", "In", "In", "In", "In", "In", "In", "In", "In", "In"], "positions_angstrom": [[-7.661, -2.703, 5.5], [-5.036, 3.217, 5.5], [-3.991, 0.257, 5.5], [-8.706, 0.257, 5.5], [-13.421, 0.257, 5.5], [-9.751, 3.217, 5.5], [-5.251, -1.853, 5.573], [-9.966, -1.853, 5.573], [-1.581, 1.108, 5.573], [-6.296, 1.108, 5.573], [-11.011, 1.108, 5.573], [-7.342, 4.068, 5.573], [-7.639, -1.031, 5.987], [-12.354, -1.031, 5.987], [-3.969, 1.929, 5.987], [-8.684, 1.929, 5.987], [-6.594, -3.991, 5.987], [-2.924, -1.031, 5.987], [-6.523, -0.637, 7.416], [-11.238, -0.637, 7.416], [-2.854, 2.323, 7.416], [-7.568, 2.323, 7.416], [-5.478, -3.598, 7.416], [-1.808, -0.637, 7.416], [-7.87, -2.778, 7.844], [-5.246, 3.142, 7.844], [-4.2, 0.182, 7.844], [-8.915, 0.182, 7.844], [-13.63, 0.182, 7.844], [-9.96, 3.142, 7.844], [-5.516, -1.948, 8.146], [-10.231, -1.948, 8.146], [-1.846, 1.013, 8.146], [-6.561, 1.013, 8.146], [-11.276, 1.013, 8.146], [-7.607, 3.973, 8.146], [-4.491, -1.583, 9.612], [-9.206, -1.588, 9.618], [-8.157, -4.545, 9.618], [-5.534, 1.379, 9.615], [-10.252, 1.372, 9.615], [-6.576, 4.339, 9.621], [-6.84, -0.755, 9.925], [-11.559, -0.75, 9.95], [-3.177, 2.215, 9.941], [-7.89, 2.208, 9.919], [-5.793, -3.713, 9.94], [-2.133, -0.746, 9.921], [-8.184, -2.895, 10.325], [-5.559, 3.038, 10.337], [-4.506, 0.082, 10.324], [-9.22, 0.066, 10.324], [-13.943, 0.073, 10.334], [-10.266, 3.034, 10.317], [-7.104, -2.512, 11.744], [-4.502, 3.408, 11.793], [-3.461, 0.452, 11.759], [-8.161, 0.439, 11.747], [-12.872, 0.453, 11.782], [-9.22, 3.404, 11.72], [-4.755, -1.653, 12.184], [-9.474, -1.686, 12.183], [-8.444, -4.65, 12.166], [-5.835, 1.286, 12.153], [-10.5, 1.29, 12.188], [-6.897, 4.241, 12.174], [-7.13, -0.847, 12.293], [-11.842, -0.843, 12.361], [-3.461, 2.1, 12.358], [-8.181, 2.101, 12.279], [-6.075, -3.799, 12.343], [-2.424, -0.856, 12.282], [-19.272, 0.054, 14.895], [-16.075, -0.753, 14.61], [-19.108, 3.408, 14.402], [-21.35, -2.218, 14.319], [-18.354, -3.109, 14.9], [-21.934, 2.13, 14.611], [-16.518, 2.225, 14.751], [-20.475, -5.431, 14.382], [-24.16, -0.248, 14.888], [-15.919, -1.006, 17.594], [-12.839, -2.326, 17.558], [-16.458, 2.335, 17.691], [-18.395, -2.96, 17.819], [-15.29, -4.295, 17.564], [-18.968, 0.392, 17.797], [-20.796, -4.981, 17.485], [-17.742, -6.278, 17.786], [-21.383, -1.608, 17.452], [-17.494, 0.931, 20.413], [-14.41, -0.385, 20.413], [-18.131, 4.22, 20.413], [-19.94, -1.043, 20.413], [-16.856, -2.358, 20.413], [-20.578, 2.247, 20.413], [-22.387, -3.016, 20.413], [-19.303, -4.332, 20.413], [-23.024, 0.273, 20.413], [-17.976, -0.972, 23.113], [-14.892, -2.288, 23.113], [-18.614, 2.317, 23.113], [-20.423, -2.946, 23.113], [-17.339, -4.262, 23.113], [-21.06, 0.343, 23.113], [-15.53, 1.001, 23.113], [-19.785, -6.235, 23.113], [-23.507, -1.63, 23.113]]}, "structure_relaxed_by_DFT": {"cell_angstrom": [[-6.805, 5.921, 0.0], [-7.34, -5.921, 0.0], [0.0, 0.0, 28.613]], "elements": ["B", "B", "B", "B", "B", "B", "Sc", "Sc", "Sc", "Sc", "Sc", "Sc", "B", "B", "B", "B", "B", "B", "B", "B", "B", "B", "B", "B", "Sc", "Sc", "Sc", "Sc", "Sc", "Sc", "B", "B", "B", "B", "B", "B", "B", "B", "B", "B", "B", "B", "Sc", "Sc", "Sc", "Sc", "Sc", "Sc", "B", "B", "B", "B", "B", "B", "B", "B", "B", "B", "B", "B", "Sc", "Sc", "Sc", "Sc", "Sc", "Sc", "B", "B", "B", "B", "B", "B", "In", "In", "In", "In", "In", "In", "In", "In", "In", "In", "In", "In", "In", "In", "In", "In", "In", "In", "In", "In", "In", "In", "In", "In", "In", "In", "In", "In", "In", "In", "In", "In", "In", "In", "In", "In"], "positions_angstrom": [[-7.661, -2.703, 5.5], [-5.036, 3.217, 5.5], [-3.991, 0.257, 5.5], [-8.706, 0.257, 5.5], [-13.421, 0.257, 5.5], [-9.751, 3.217, 5.5], [-5.251, -1.853, 5.573], [-9.966, -1.853, 5.573], [-1.581, 1.108, 5.573], [-6.296, 1.108, 5.573], [-11.011, 1.108, 5.573], [-7.342, 4.068, 5.573], [-7.639, -1.031, 5.987], [-12.354, -1.031, 5.987], [-3.969, 1.929, 5.987], [-8.684, 1.929, 5.987], [-6.594, -3.991, 5.987], [-2.924, -1.031, 5.987], [-6.523, -0.637, 7.416], [-11.238, -0.637, 7.416], [-2.854, 2.323, 7.416], [-7.568, 2.323, 7.416], [-5.478, -3.598, 7.416], [-1.808, -0.637, 7.416], [-7.87, -2.778, 7.844], [-5.246, 3.142, 7.844], [-4.2, 0.182, 7.844], [-8.915, 0.182, 7.844], [-13.63, 0.182, 7.844], [-9.96, 3.142, 7.844], [-5.516, -1.948, 8.146], [-10.231, -1.948, 8.146], [-1.846, 1.013, 8.146], [-6.561, 1.013, 8.146], [-11.276, 1.013, 8.146], [-7.607, 3.973, 8.146], [-4.483, -1.578, 9.599], [-9.198, -1.583, 9.602], [-8.148, -4.541, 9.607], [-5.526, 1.385, 9.606], [-10.245, 1.377, 9.598], [-6.566, 4.345, 9.612], [-6.824, -0.748, 9.906], [-11.545, -0.745, 9.933], [-3.166, 2.219, 9.922], [-7.876, 2.216, 9.897], [-5.777, -3.709, 9.924], [-2.12, -0.74, 9.903], [-8.175, -2.887, 10.318], [-5.549, 3.046, 10.329], [-4.503, 0.087, 10.312], [-9.218, 0.074, 10.308], [-13.931, 0.08, 10.329], [-10.266, 3.04, 10.302], [-7.086, -2.499, 11.716], [-4.489, 3.417, 11.774], [-3.441, 0.462, 11.721], [-8.139, 0.457, 11.689], [-12.853, 0.464, 11.764], [-9.197, 3.419, 11.675], [-4.744, -1.643, 12.166], [-9.459, -1.678, 12.152], [-8.428, -4.64, 12.141], [-5.826, 1.295, 12.148], [-10.482, 1.299, 12.164], [-6.884, 4.246, 12.164], [-7.112, -0.828, 12.256], [-11.808, -0.83, 12.343], [-3.433, 2.112, 12.322], [-8.165, 2.116, 12.225], [-6.048, -3.78, 12.322], [-2.407, -0.85, 12.246], [-19.14, 0.06, 14.854], [-16.132, -0.742, 14.584], [-19.223, 3.36, 14.446], [-21.426, -2.084, 14.334], [-18.556, -3.198, 14.824], [-22.152, 2.122, 14.566], [-16.567, 2.261, 14.667], [-20.6, -5.426, 14.378], [-24.422, -0.34, 14.774], [-15.809, -1.086, 17.515], [-12.825, -2.296, 17.536], [-16.499, 2.253, 17.609], [-18.328, -2.924, 17.732], [-15.208, -4.402, 17.47], [-19.004, 0.38, 17.751], [-20.761, -4.935, 17.46], [-17.706, -6.284, 17.692], [-21.391, -1.707, 17.409], [-17.444, 0.874, 20.33], [-14.36, -0.442, 20.33], [-18.082, 4.163, 20.33], [-19.891, -1.1, 20.33], [-16.807, -2.415, 20.33], [-20.528, 2.19, 20.33], [-22.337, -3.073, 20.33], [-19.253, -4.389, 20.33], [-22.974, 0.216, 20.33], [-17.927, -1.029, 23.029], [-14.843, -2.345, 23.029], [-18.564, 2.26, 23.029], [-20.373, -3.003, 23.029], [-17.289, -4.319, 23.029], [-21.011, 0.286, 23.029], [-15.48, 0.944, 23.029], [-19.736, -6.292, 23.029], [-23.457, -1.687, 23.029]]}, "work_of_adhesion_is_capped": "The calculated work to part is larger than the metal's own work of cohesion, so the work of adhesion is the latter. The work to part is the interface's, and a margin of under about 0.1 J/m² doesn't settle which would break first.", "run_times": ["search of a film's placings with PET-MAD (108 atoms): 99 s on 16 vCPUs (AMD EPYC).", "r²SCAN+rVV10 relaxation of a slab, 5 runs (36 to 108 atoms): 30 to 300 s each on 16 vCPUs (AMD EPYC, Intel Xeon)."]}